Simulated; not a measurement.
{"formula": "Ca3Mn2Ir2O12", "space_group": "P1", "property": "relaxed structure and formation energy", "method": {"name": "r²SCAN+U (U = 1.7 eV on Mn)", "program": "our DFT code", "known_error": "On oxides and halides with a U in our tests, it missed measured formation enthalpies by 0.03 eV per atom and volumes by 1% on average. Its competing phases and elements may have used any of our builds. Put on one zero, their energies agreed within 0.13 meV per atom in nine of ten, but about one magnetic run in fifty ended in another state."}, "notes": ["A learned potential took the relaxation's first steps, and DFT finished it. No distortion of lower symmetry was looked for, except any that an order of spins or orbitals brings, so the crystal may be unstable against one.", "The values with spin–orbit coupling rest on a further run, with no atom moved and the spins started along c. All the others leave it out. In our tests on six compounds, our DFT code and VASP differed by 0.01 eV per atom on average in the coupling's effect on the formation energy.", "The hull is built from a list of measured and predicted phases of these elements, in the same method. Most of those were relaxed by a learned potential and then loosely by DFT, which in a few left the potential's cell as it was.", "The energies of the metals with a U, and of O₂, F₂ and Cl₂, each have a shift that is fitted to measured formation enthalpies.", "The states at the Fermi level are averaged over about 0.1 eV.", "A label such as Ca1 counts that element's sites, in the structure's order.", "The formation energy is relative to fcc Ca, Mn's fitted energy, fcc Ir and O₂'s fitted energy.", "Our list of phases has no other structure of this formula, so none was compared.", "The relaxed crystal is itself among the listed phases, one from the Materials Project.", "The magnetic orders were compared without spin–orbit coupling, which is strong on Ir, and can change which is lowest.", "r²SCAN+U can choose the wrong magnetic order, or give one to a crystal that really has none."], "caution": "Some of these results are doubtful; see the notes after them.", "structure": {"cell": {"a": 5.271, "b": 5.382, "c": 7.546, "alpha": 90.12, "beta": 90.05, "gamma": 90.73}, "sites": [["Ca", "1a", 0, 0, 0], ["Ca", "1a", 0.0189, 0.9006, 0.4987], ["Ca", "1a", 0.4945, 0.3981, 0.4999], ["Mn", "1a", 0.0066, 0.4502, 0.242], ["Mn", "1a", 0.5118, 0.9423, 0.7553], ["Ir", "1a", 0.0079, 0.4506, 0.7567], ["Ir", "1a", 0.5113, 0.944, 0.2416], ["O", "1a", 0.1011, 0.4373, 0.9993], ["O", "1a", 0.2124, 0.1541, 0.7095], ["O", "1a", 0.2132, 0.1528, 0.288], ["O", "1a", 0.2992, 0.6632, 0.6948], ["O", "1a", 0.2981, 0.6588, 0.3026], ["O", "1a", 0.4249, 0.9114, -0.0017], ["O", "1a", 0.59, 0.9748, 0.4984], ["O", "1a", 0.715, 0.2433, 0.2012], ["O", "1a", 0.7152, 0.2402, 0.7974], ["O", "1a", 0.8191, 0.7544, 0.2169], ["O", "1a", 0.8201, 0.7576, 0.7812], ["O", "1a", 0.923, 0.4606, 0.4996]], "relaxed_in": "r²SCAN+U (U = 1.7 eV on Mn)", "before_relaxation": {"source": "a calculated one from the Materials Project", "space_group": "P1", "cell": {"a": 5.371, "b": 5.506, "c": 7.708, "alpha": 90.06, "beta": 90.07, "gamma": 91}, "sites": [["Ca", "1a", 0, 0, 0], ["Ca", "1a", 0.0214, 0.8958, 0.4986], ["Ca", "1a", 0.4948, 0.3927, 0.5], ["Mn", "1a", 0.0088, 0.4473, 0.2417], ["Mn", "1a", 0.5133, 0.9374, 0.7561], ["Ir", "1a", 0.0095, 0.448, 0.7559], ["Ir", "1a", 0.5133, 0.9417, 0.2427], ["O", "1a", 0.104, 0.4303, 0.9936], ["O", "1a", 0.2091, 0.1563, 0.7054], ["O", "1a", 0.2196, 0.1458, 0.2922], ["O", "1a", 0.2976, 0.6562, 0.6934], ["O", "1a", 0.3053, 0.6584, 0.3036], ["O", "1a", 0.4215, 0.9147, 0.0038], ["O", "1a", 0.595, 0.9716, 0.4945], ["O", "1a", 0.7131, 0.2371, 0.2025], ["O", "1a", 0.7209, 0.2415, 0.7964], ["O", "1a", 0.8173, 0.7585, 0.214], ["O", "1a", 0.8285, 0.7512, 0.7845], ["O", "1a", 0.9207, 0.4637, 0.5041]]}}, "values": {"formation_energy_eV_per_atom": -1.976, "energy_above_hull_meV_per_atom": 101, "band_gap_eV": 0.0, "states_at_fermi_level_per_eV_per_atom": 0.17, "unenhanced_sommerfeld_coefficient_mJ_per_K2_per_mol_of_atoms": 0.41, "density_g_per_cm3": 6.26, "volume_Å3_per_atom": 11.27, "magnetic_order": "ferrimagnetic", "kind_of_order_is_decided_in_this_method": true, "net_moment_μB_per_formula_unit": 2.0, "formation_energy_with_spin_orbit_eV_per_atom": -1.987, "band_gap_with_spin_orbit_eV": 0.0, "states_at_fermi_level_with_spin_orbit_per_eV_per_atom": 0.21, "dimensions_of_bonding": 3, "is_polar": true, "nearest_neighbours_Å": {"Ir–O": 1.9, "Mn–O": 1.9, "Ca–O": 2.28}, "neighbours": {"Ca1 and Ca3": "8 O at 2.28 to 2.67 Å [more O from 3.04 Å]", "Ca2": "8 O at 2.30 to 2.49 Å [2 more O at 3.03 to 3.06 Å]", "Mn1 and Mn2": "6 O at 1.90 to 1.99 Å [MnO₆ octahedron, angles 86 to 96°]", "Ir1 and Ir2": "6 O at 1.90 to 1.99 Å [IrO₆ octahedron, angles 86 to 95°]", "O1 and O6": "1 Ir at 1.90 Å, 1 Mn at 1.90 Å (Ir–O–Mn 149 to 150°) and 1 Ca at 2.30 to 2.41 Å", "O2 and O3": "1 Ir at 1.97 Å, 1 Mn at 1.98 to 1.99 Å (Ir–O–Mn 152°) and 3 Ca at 2.32 to 2.59 Å", "O4, O5, O7, O10, O11 and O12": "1 Mn at 1.92 to 1.99 Å, 1 Ir at 1.94 to 1.99 Å (Mn–O–Ir 147 to 154°) and 2 Ca at 2.28 to 2.49 Å", "O8 and O9": "1 Mn at 1.91 to 1.94 Å, 1 Ir at 1.93 to 1.95 Å (Mn–O–Ir 152 to 153°) and 2 Ca at 2.51 to 2.67 Å"}, "shortest_distances_of_other_pairs_Å": {"Ca–Mn": 3.03, "Ca–Ir": 3.04, "Ca–Ca": 3.64, "Mn–Ir": 3.66}, "lowest_mixture_of_other_formulas": [{"formula": "Ca2Mn3O8", "space_group": "C2/m", "share_of_atoms": 0.456, "formation_energy_eV_per_atom": -2.432, "structure_is_from": "the Materials Project"}, {"formula": "Ca2Ir2O7", "space_group": "Fd-3m", "share_of_atoms": 0.386, "formation_energy_eV_per_atom": -1.889, "structure_is_from": "Alexandria"}, {"formula": "CaIr2O6", "space_group": "Pnma", "share_of_atoms": 0.158, "formation_energy_eV_per_atom": -1.51, "structure_is_by_analogy": true}], "energy_above_that_mixture_meV_per_atom": 101}, "notes_on_the_results": {"notes": ["Through its 8 O, Ca1 shares faces with 1 Mn and 1 Ir, edges with 2 Ca, 2 Mn and 2 Ir, and corners with 4 Ca, 1 Mn and 1 Ir. Through its 8 O, Ca2 shares faces with 1 Mn and 1 Ir, edges with 4 Ca, 2 Mn and 2 Ir, and corners with 2 Ca, 1 Mn and 1 Ir. Through its 8 O, Ca3 shares faces with 1 Mn and 1 Ir, edges with 2 Ca, 2 Mn and 2 Ir, and corners with 6 Ca, 1 Mn and 1 Ir. Through its 6 O, Mn1 shares faces with 2 Ca, edges with 2 Ca, and corners with 2 Ca and 6 Ir. Through its 6 O, Mn2 shares a face with 1 Ca, edges with 4 Ca, and corners with 1 Ca and 6 Ir. Through its 6 O, Ir1 shares faces with 2 Ca, edges with 2 Ca, and corners with 2 Ca and 6 Mn. Through its 6 O, Ir2 shares a face with 1 Ca, edges with 4 Ca, and corners with 1 Ca and 6 Mn.", "Occupations of the d shells' natural orbitals, out of 1 for each spin, with U = 1.7 eV on Mn: Mn1, majority 0.99 × 2, 0.98, 0.64, 0.58 and minority 0.25, 0.24, 0.13, 0.11, 0.10; Mn2, majority 0.99 × 2, 0.98, 0.63, 0.58 and minority 0.25, 0.24, 0.12 × 2, 0.11.", "The electrons with a U may settle in several states, and this is the lowest that a search found in this cell.", "Its electrons could fill whole bands, but these overlap the next by at least 0.90 eV.", "The crystal comes out as a metal with its U, which suits insulators: a U favours moments, and an order of charges or orbitals that would open a gap can be missed."]}, "run_times": {"relaxation_and_ground_state": ["The learned potential PET-OMat, first guess at the structure, which DFT may not use (19 atoms): 11 s on 4 vCPUs (AMD EPYC).", "Our DFT code, r²SCAN+U single point (19 atoms, 48 k-points, spin-polarised): 3 s on one H100 GPU.", "Our DFT code, r²SCAN+U single point (19 atoms, 48 k-points, spin-polarised): 64 s on 4 vCPUs (Intel Xeon 6975P-C).", "Our DFT code, r²SCAN+U single point (19 atoms, 420 k-points, spin-polarised): 96 s on 16 vCPUs (AMD EPYC).", "Our DFT code, r²SCAN+U search for the lowest filling of the orbitals, 2 runs (19 atoms, 12 k-points, spin-polarised, light settings): 29 s to 2.0 min each on 4 vCPUs.", "Our DFT code, r²SCAN+U relaxation (19 atoms, 180 k-points, spin-polarised, 8 steps): 10 s on one H100 GPU.", "Our DFT code, r²SCAN+U single point, 45 runs: from 18 s (19 atoms, 140 k-points, light settings) to 4.5 min (38 atoms, 216 k-points, spin-polarised) on 16 vCPUs (AMD EPYC), summing to 35 min.", "Our DFT code, r²SCAN+U single point, 6 runs (19 atoms, 24 k-points, spin-polarised, light settings): 18 to 28 s each on 4 vCPUs (AMD EPYC), summing to 2.3 min.", "Our DFT code, r²SCAN+U relaxation, 2 runs (spin-polarised, 6 steps): 68 s (19 atoms, 192 k-points) and 2.5 min (38 atoms, 100 k-points) on 16 vCPUs (AMD EPYC).", "Our DFT code, r²SCAN+U single point with band energies, 2 runs (19 atoms, 432 k-points, spin-polarised): 93 s (bands at 61 k-points) and 2.6 min (bands at 511 k-points) on 16 vCPUs (AMD EPYC).", "Our DFT code, r²SCAN+U single point with density of states (19 atoms, 96 k-points, 768-point k-mesh for the density of states, spin-polarised): 56 s on 16 vCPUs (AMD EPYC).", "Our DFT code, r²SCAN+U+SOC single point with density of states (19 atoms, 96 k-points, 768-point k-mesh for the density of states): 5.7 min on 16 vCPUs (AMD EPYC).", "Together these used 14 vCPU-hours and 14 s of an H100."]}}